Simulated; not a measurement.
{"formula": "Ti3Rh2Sn3", "space_group": "P-62m", "property": "Bader charges", "method": {"name": "r²SCAN, with Bader's analysis of the density", "program": "our DFT code", "known_error": "In our tests on over 100 crystals, our DFT code's and VASP's mean charges of an element differed by 0.01 e in the median, and by about 0.3 e at most, in perchlorates, where our DFT code's match a calculation with all the electrons."}, "notes": ["A Bader charge is not an oxidation state: in a salt it's usually smaller, and in an alloy it also counts how the atoms share the space.", "Our own script averages the atoms' charges, and gives any maximum of the density on a bond between two like atoms of a non-metal or metalloid to those atoms.", "Electrons between the atoms, as in an electride, count as an atom's unless the density has a maximum there.", "The values leave out spin–orbit coupling."], "caution": "The crystal's structure or ground state is in some doubt; see the notes after the results.", "values": {"mean_charges_e": {"Ti": 1.32, "Rh": -1.35, "Sn": -0.42}, "mean_basin_volumes_Å3": {"Ti": 10.8, "Rh": 20.5, "Sn": 23.0}}, "structure": {"cell": {"a": 7.399, "c": 3.007}, "sites": [["Ti", "3f", 0.3852, 0, 0], ["Rh", "2d", "1/3", "2/3", 0.5], ["Sn", "3g", 0.7404, 0, 0.5]], "relaxed_in": "r²SCAN", "starting_structure": "a calculated one from the Alexandria database"}, "ground_state": {"method": "r²SCAN", "program": "our DFT code", "energy_above_hull_meV_per_atom": 81, "magnetic_order": "ferrimagnetic", "kind_of_order_is_decided_in_this_method": false}, "notes_on_the_results": {"notes": ["The remaining notes are on the crystal's structure and ground state.", "The magnetic order is undecided, since most of the net moment is that of Ti spins, alone or in chains or layers, on which the other spins' couplings largely cancel, and no order was obtained that differs only in that these alternate. DFT often gives a metal weak moments that the real one lacks, so this one's may not be real."]}, "run_times": {"this_property": ["Our DFT code, r²SCAN single point with Bader charges (8 atoms, 784 k-points, spin-polarised): 62 s on 16 vCPUs (AMD EPYC)."]}}